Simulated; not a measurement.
{"formula": "Bi3CrSe6", "space_group": "P2_1/m", "property": "band gap", "method": {"name": "HSE06, without phonons or spin–orbit coupling", "program": "dft", "known_error": "In our tests on 44 magnetic insulators of 3d metals, HSE06 missed the measured gap, mostly an edge of absorption, by 0.7 eV on average, and was usually too wide."}, "notes": ["Whether the gap is direct is judged in the zone of the magnetic cell, which is twice as large as the crystal's primitive cell and folds its bands.", "Spin–orbit coupling, which is left out, may narrow or close this gap.", "In our tests on 266 insulators with bismuth, it took 0.45 eV off the gap in the median, and up to 1.7.", "HSE06 can open a false gap in a magnetic chalcogenide, pnictide or intermetallic compound of V, Cr, Fe, Co or Ni that is really a metal, or make a real gap far too wide: in one of our tests three times the measured one.", "HSE06 with spin–orbit coupling isn't set up here for magnets.", "The remaining notes are on the crystal's structure and ground state.", "The ground state's band edges weren't searched for again with spin–orbit coupling, so its gap with that may be too wide. The ground state's two gaps alone don't show whether spin–orbit coupling has inverted the bands.", "r²SCAN+rVV10 can choose the wrong magnetic order, or give one to a crystal that really has none."], "caution": "The crystal's structure or ground state is in some doubt; see the notes after the results.", "structure": {"cell": {"a": 10.077, "b": 3.984, "c": 14.087, "beta": 104.81}, "sites": [["Bi", "2e", 0.1132, 0.25, 0.1313], ["Bi", "2e", 0.3436, 0.25, 0.8986], ["Bi", "2e", 0.6464, 0.25, 0.4494], ["Cr", "2e", 0.0427, 0.25, 0.6171], ["Se", "2e", 0.114, 0.25, 0.4603], ["Se", "2e", 0.453, 0.25, 0.1024], ["Se", "2e", 0.5293, 0.25, 0.6384], ["Se", "2e", 0.7985, 0.25, 0.3046], ["Se", "2e", 0.8422, 0.25, 0.0332], ["Se", "2e", 0.8951, 0.25, 0.7379]], "relaxed_in": "r²SCAN+rVV10", "starting_structure": "a calculated one from the Alexandria database"}, "values": {"band_gap_eV": 0.78, "gap_type": "indirect", "least_direct_gap_eV": 1.07, "band_gap_with_spin_orbit_eV": null}, "ground_state": {"method": "r²SCAN+rVV10", "program": "dft", "energy_above_hull_meV_per_atom": 51, "band_gap_eV": 0.53, "band_gap_with_spin_orbit_eV": 0.22, "magnetic_order": "antiferromagnetic", "kind_of_order_is_decided_in_this_method": false}, "notes_on_the_results": {"notes": ["The remaining notes are on the crystal's structure and ground state.", "The magnetic order is undecided, since the lowest states are too close to rank with confidence.", "The gap depends on the order: in r²SCAN+rVV10 and on the same k-points, another state, with a net moment of 3.0 μB per formula unit, has a gap that is 0.09 eV narrower."]}, "run_times": {"this_property": ["HSE06 single point with band energies (40 atoms, 10 k-points, bands at 3 k-points, spin-polarised): 2.0 min on 32 vCPUs (AMD EPYC).", "PBEsol+U single point (40 atoms, 6 k-points, spin-polarised): 26 s on 4 vCPUs (AMD EPYC).", "HSE06 single point (40 atoms, 10 k-points, spin-polarised): 1.7 min on 32 vCPUs (AMD EPYC).", "Together these used 2.0 vCPU-hours."]}}